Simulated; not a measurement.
{"molecule": "CdMe2", "what": "The cross section and rate for the ionisation of dimethylcadmium by electrons, with its polarisability, in the gas", "formula": "C2H6Cd", "ligands": {"Me": "methyl"}, "about": "Each species is calculated as one molecule in vacuum, in its lowest form found. Molecules are chosen to fill series, and some have never been made.", "series": ["The ions of MMe2, in the gas", "The ions of CdX2, in the gas"], "method": {"structure": "The lowest form found of the neutral, a singlet, from starts that the learned potential OrbMol-v2 proposed. It was relaxed in ωB97X-D3(BJ), in PySCF.", "cross_section": "The binary-encounter-Bethe (BEB) model of Kim and Rudd (Phys. Rev. A 50, 3954), a formula with no fitted constant, on the binding and kinetic energies of Hartree–Fock orbitals from PySCF 2.15.1. Those are in def2-TZVP. The level with the largest share (100%) of the orbital that ωB97X-D3(BJ)'s ion lacks is moved to ωB97M-V's vertical ionisation energy, as is any that lies above that, and the others keep Hartree–Fock's energies, which are often too deep. The rates depend strongly on those levels, so they're rougher than the peak. It's the total over all the ions that a collision gives, but leaves out excitation followed by autoionisation. Orbitals of like energies are listed together. Atoms beyond Ne have that basis uncontracted, and SBKJC core potentials, after Huo and Kim (Chem. Phys. Lett. 319, 576). Ionisation from those cores is left out.", "on_G₀W₀'s_levels": "The same sum, on ωB97X-D3(BJ)'s orbitals in that basis, with their binding energies from PySCF's G₀W₀ (density-fitted, by analytic continuation), and with no level moved. Each estimates a band of the photoelectron spectrum, without spin–orbit coupling, though beyond about 20 eV a real band often breaks up into satellites. Levels that DFT puts deeper than 40 eV only keep DFT's energies, and are marked so. A level's make-up is Löwdin's, in the free atoms' orbitals.", "dipole_and_polarisability": "ωB97M-V without its VV10 term, in PySCF, with all electrons in x2c-TZVPPall and diffuse functions. The polarisability is the electronic part alone, from the dipole in small static fields."}, "checks_against_measurements": ["On 13 measured peak cross sections of main-group molecules (etchants, CO2 and halides of Si, Ga, Ge and Sn), BEB on Hartree–Fock's levels is off by a mean of 1.54 Å² (20.6%), and it misses the limits that were set beforehand (20% in values, 50% in their differences, and 85% of those with the right sign). Its mean signed error is -9.8%, and its largest is 3.71 Å². Its differences between related molecules are 38% off, and 10 of the 11 that are clearly not zero have the right sign. On those 13, BEB on G₀W₀'s levels is off by 22.7%, and misses the limits too. On 7 more (alcohols, oxides of nitrogen and C2H2), which are too few to judge, the two are off by 12.5% and 20.6%, or 16.1% and 19.5% with a rough value for SiMe4.", "The rates, and the cross sections away from the peak, aren't checked.", "On 240 measured photoelectron bands up to 20 eV, of 50 small closed-shell molecules with no metal (matched in order), G₀W₀ is off by a mean of 0.24 eV (1.6%) and at most 1.0 eV, which passes the limit of 3% that was set beforehand. On 58 measured first bands of closed shells, many with heavy atoms, G₀W₀ is off by a mean of 0.15 eV (1.3%) and at most 0.5 eV, which passes the limit of 3% that was set beforehand. Radicals' aren't checked.", "On 16 measured polarisabilities (of hydrides, halides, three metallocenes and OsO4), ωB97M-V is off by a mean of 0.31 Å³ (3.6%), which passes the limit of 6% that was set beforehand, as do its trends. It had no case like this one, so this counts as unchecked."], "doubts": ["Some of these results are doubtful; see the notes after them."], "vertical_ionisation_energy_eV": {"ωB97M-V": 9.12, "PBE0-D3(BJ)": 8.87, "r²SCAN-D4": 8.74, "B2GP-PLYP-D3(BJ)": 8.95, "CCSD(T)": 9.07}, "Hartree–Fock_orbitals_[binding_eV,kinetic_eV,electrons]": [[9.4, 29.4, 2, "moved to the ionisation energy"], [10.8, 27.2, 2], [14.0, 29.4, 4], [14.3, 25.1, 4], [19.7, 94.1, 2], [20.1, 105.9, 8], [24.3, 32.9, 2], [24.8, 37.0, 2], [84.8, 82.2, 6], [129.2, 55.1, 2], [304.4, 436.0, 4]], "BEB_cross_section_Å²": {"10 eV": 0.153, "12 eV": 0.648, "15 eV": 1.67, "20 eV": 3.86, "30 eV": 7.19, "50 eV": 9.93, "70 eV": 10.5, "100 eV": 10.3, "200 eV": 8.34, "500 eV": 5.04, "1000 eV": 3.11}, "its_peak": {"eV": 74, "Å²": 10.5}, "BEB_rate_coefficient_for_Maxwellian_electrons_m³_per_s": {"kT = 2 eV": {"value": 3.2e-16, "with_the_methods'_highest_and_lowest_ionisation_energies": [3.2e-16, 3.9e-16]}, "kT = 3 eV": {"value": 2.4e-15, "with_the_methods'_highest_and_lowest_ionisation_energies": [2.4e-15, 2.7e-15]}, "kT = 5 eV": {"value": 1.5e-14, "with_the_methods'_highest_and_lowest_ionisation_energies": [1.5e-14, 1.6e-14]}, "kT = 10 eV": {"value": 7.4e-14, "with_the_methods'_highest_and_lowest_ionisation_energies": [7.4e-14, 7.6e-14]}}, "on_G₀W₀'s_levels": {"G₀W₀_levels_[binding_eV,kinetic_eV,electrons,make-up]": [[9.1, 30.5, 2, "89% C 2p"], [10.7, 28.2, 2, "52% C 2p, 38% Cd 5s"], [13.3, 32.4, 4, "53% C 2p, 38% H 1s"], [13.6, 25.6, 4, "59% C 2p, 38% H 1s"], [17.4, 97.7, 6, "90% Cd 4d"], [17.6, 106.5, 4, "100% Cd 4d"], [21.6, 35.4, 4, "52% C 2s, 40% H 1s"], [74.0, 82.6, 6, "100% Cd 4p", "DFT's"], [114.4, 55.9, 2, "99% Cd 4s", "DFT's"], [278.6, 435.6, 4, "99% C 1s", "DFT's"]], "BEB_cross_section_Å²": {"10 eV": 0.158, "12 eV": 0.669, "15 eV": 1.91, "20 eV": 4.4, "30 eV": 8.11, "50 eV": 11.0, "70 eV": 11.6, "100 eV": 11.3, "200 eV": 9.16, "500 eV": 5.53, "1000 eV": 3.4}, "its_peak": {"eV": 74, "Å²": 11.6}, "BEB_rate_coefficient_for_Maxwellian_electrons_m³_per_s": {"kT = 2 eV": 3.5e-16, "kT = 3 eV": 2.6e-15, "kT = 5 eV": 1.6e-14, "kT = 10 eV": 8.2e-14}, "agreement": "Its first level, at 9.08 eV, is within 1% of ωB97M-V's vertical ionisation energy without its spin–orbit shift. Its peak is 10% above that on Hartree–Fock's levels, and its rate at kT = 3 eV is 11% above theirs."}, "in_ωB97M-V": {"dipole_moment_D": 0.0, "mean_polarisability_Å³": 9.0}, "atoms_in_ωB97X-D3(BJ)_Å": "Cd 0.000 0.000 0.000; C -1.630 1.261 -0.461; H -2.340 1.298 0.368; H -1.290 2.280 -0.661; H -2.162 0.902 -1.346; C 1.630 -1.261 0.461; H 1.700 -2.084 -0.254; H 1.520 -1.690 1.460; H 2.571 -0.707 0.433", "notes_on_the_results": {"doubts": ["ωB97M-V's vertical ionisation energy is 0.32 eV (4%) above the measured value that our check had for this molecule. Either may be at fault."]}, "run_times": ["ωB97X-D3(BJ) relaxations of a neutral species, with its vibrations, and its single points in four functionals and with spin–orbit coupling, and its ions at that structure, its Hartree–Fock orbitals and its dipole in small fields, in PySCF (9 atoms): 271 s on 4 vCPUs (AMD EPYC).", "ωB97X-D3(BJ) single points of a neutral and its cation, with the neutral's Hartree–Fock orbitals and G0W0 levels, in PySCF (9 atoms): 21 s on 4 vCPUs (AMD EPYC)."]}